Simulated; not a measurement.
{"formula": "LiAlP2S6", "space_group": "C2/c", "property": "phonon spectrum", "method": {"name": "harmonic phonons by finite displacements in r²SCAN+rVV10", "program": "The DFT code for the forces and phonopy 4.13 for the dynamical matrices, with our own scripts for the force constants, their interpolation and the sums", "known_error": "In our tests of r²SCAN on insulators without moments, the highest optical frequency at Γ, without any longitudinal shift, was typically 1.3% from the measured one (91 crystals) and the entropy at 298 K 1.2% (62), with nine in ten within about 6 and 4%, but one soft polar mode was 30% too low. Those tests had phonopy's usual interpolation, and not this one, which hasn't been tested against measurement. It's least sure for the softest sound waves, which it can make too stiff or too soft, and so for the displacements, above all in layers, chains or molecules."}, "notes": ["The force constants are from frozen waves at 6 distinct wavevectors, on a superlattice that is at least 12 Å across.", "The LO–TO splitting is from Born charges and ε∞ found by perturbation theory with r²SCAN.", "The optical frequencies at Γ are without the shift of the longitudinal modes.", "The sums over the modes are given whether or not the crystal survives to each temperature, and leave out anharmonicity and thermal expansion.", "An instability between the calculated wavevectors could be missed, as could a weak one to a uniform strain.", "The Debye temperature is that of a Debye spectrum with the same mean frequency, and can lie far from the usual one, which rests on the sound waves.", "Wavevectors q are in the reciprocal axes of the conventional cell. After ≡ comes the shortest equivalent one.", "The remaining notes are on the crystal's structure and ground state.", "A real form can lie above another if it is made at high pressure or temperature. DFT can also misrank two forms, as r²SCAN puts rutile above anatase, and hcp Co above bcc.", "The gap in r²SCAN+rVV10 is typically 20 to 30% too narrow, by our tests."], "caution": "Some of these results are doubtful; see the notes after them.", "structure": {"cell": {"a": 6.762, "b": 10.319, "c": 11.771, "beta": 94.5}, "sites": [["Li", "4e", 0, 0.1514, 0.25], ["Al", "4e", 0, 0.5162, 0.25], ["P", "8f", 0.1501, 0.1625, 0.7194], ["S", "8f", 0.1509, 0.3304, 0.6283], ["S", "8f", 0.1562, 0.3456, 0.14], ["S", "8f", 0.1946, 0.0036, 0.624]], "relaxed_in": "r²SCAN+rVV10", "starting_structure": "a calculated one from the Materials Project"}, "values": {"has_imaginary_modes": false, "highest_frequency_cm-1": 632, "optical_frequencies_at_gamma_cm-1": [33, 36, 63, 126, 129, 134, 140, 145, 146, 161, 168, 170, 170, 179, 181, 182, 182, 199, 200, 214, 216, 217, 217, 222, 222, 256, 258, 267, 268, 274, 275, 281, 281, 282, 282, 290, 290, 298, 300, 317, 320, 343, 345, 396, 397, 457, 458, 557, 557, 589, 590, 590, 590, 594, 597, 618, 630], "highest_longitudinal_frequency_at_gamma_cm-1": 632, "frequencies_at_zone_boundary_cm-1": {"q = (0, 0, 1/2)": [23, 23, 25, 25, 44, 44, 128, 128, 138, 138, 145, 145, 164, 164, 169, 169, 180, 180, 183, 183, 200, 200, 215, 215, 217, 217, 222, 222, 257, 257, 268, 268, 275, 275, 281, 281, 282, 282, 290, 290, 300, 300, 319, 319, 344, 344, 397, 397, 457, 457, 557, 557, 589, 589, 591, 591, 596, 596, 630, 630], "q = (1/2, 1/2, 1/2)": [64, 70, 75, 80, 87, 90, 131, 134, 138, 141, 145, 146, 151, 155, 161, 163, 177, 178, 184, 184, 196, 196, 206, 208, 213, 213, 235, 237, 253, 253, 262, 263, 269, 270, 277, 277, 288, 288, 297, 298, 317, 318, 340, 341, 355, 361, 400, 400, 459, 462, 564, 566, 585, 589, 593, 596, 601, 602, 614, 620], "q = (1/2, 1/2, 0)": [65, 70, 77, 77, 88, 90, 131, 134, 137, 141, 143, 147, 151, 154, 162, 162, 177, 178, 184, 184, 196, 196, 206, 208, 211, 214, 236, 236, 253, 253, 262, 263, 267, 271, 276, 278, 287, 289, 297, 298, 316, 319, 339, 342, 353, 364, 400, 400, 461, 461, 565, 566, 588, 588, 593, 593, 601, 602, 616, 618], "q = (1, 0, 0) ≡ (0, 1, 0)": [71, 80, 91, 96, 99, 101, 119, 123, 124, 127, 145, 150, 157, 158, 159, 160, 168, 169, 169, 178, 209, 210, 211, 213, 226, 231, 234, 234, 251, 252, 255, 258, 282, 282, 283, 285, 288, 288, 288, 289, 296, 301, 342, 352, 373, 374, 396, 397, 463, 465, 568, 569, 576, 583, 595, 596, 600, 612, 614, 622], "q = (1, 0, 1/2) ≡ (0, 1, 1/2)": [75, 75, 94, 94, 99, 99, 119, 119, 128, 128, 147, 147, 158, 158, 160, 160, 168, 168, 174, 174, 210, 210, 212, 212, 228, 228, 234, 234, 252, 252, 256, 256, 282, 282, 284, 284, 287, 287, 288, 288, 299, 299, 347, 347, 373, 373, 396, 396, 464, 464, 568, 568, 580, 580, 595, 595, 605, 605, 619, 619]}, "dispersion_cm-1": {"(ζ, 0, 0)": {"ζ = 0": [0, 0, 0, 33, 36, 63, 126, 129, 134, 140, 145, 146, 161, 168, 170, 170, 181, 181, 182, 182, 201, 205, 216, 216, 217, 217, 222, 222, 256, 258, 267, 269, 275, 281, 281, 282, 282, 290, 290, 292, 300, 317, 320, 324, 345, 381, 396, 397, 458, 465, 557, 557, 589, 589, 590, 594, 595, 597, 620, 630], "ζ = 1/2*": [61, 68, 84, 93, 106, 111, 112, 113, 118, 121, 142, 143, 153, 156, 165, 167, 173, 174, 189, 189, 192, 196, 213, 214, 222, 222, 229, 231, 251, 253, 264, 266, 271, 272, 282, 283, 286, 286, 298, 301, 303, 306, 341, 341, 357, 368, 400, 401, 461, 464, 565, 566, 581, 582, 594, 598, 602, 603, 616, 618], "ζ = 1": [71, 80, 91, 96, 99, 101, 119, 123, 124, 127, 145, 150, 157, 158, 159, 160, 168, 169, 169, 178, 209, 210, 211, 213, 226, 231, 234, 234, 251, 252, 255, 258, 282, 282, 283, 285, 288, 288, 288, 289, 296, 301, 342, 352, 373, 374, 396, 397, 463, 465, 568, 569, 576, 583, 595, 596, 600, 612, 614, 622]}, "(0, ζ, 0)": {"ζ = 0": [0, 0, 0, 33, 36, 63, 126, 129, 134, 140, 145, 146, 161, 168, 170, 170, 179, 181, 182, 182, 199, 201, 214, 216, 217, 218, 222, 224, 256, 258, 267, 268, 274, 275, 281, 282, 282, 288, 290, 298, 300, 307, 320, 343, 345, 361, 397, 397, 457, 458, 557, 566, 589, 590, 590, 590, 594, 618, 620, 630], "ζ = 1/2*": [37, 57, 65, 69, 99, 106, 115, 116, 128, 132, 140, 144, 151, 154, 172, 173, 178, 179, 184, 186, 199, 200, 216, 217, 218, 220, 231, 234, 240, 243, 255, 257, 279, 283, 286, 287, 288, 289, 297, 299, 307, 308, 329, 354, 354, 357, 395, 399, 459, 460, 564, 567, 586, 589, 591, 593, 605, 607, 618, 621], "ζ = 1": [71, 80, 91, 96, 99, 101, 119, 123, 124, 127, 145, 150, 157, 158, 159, 160, 168, 169, 169, 178, 209, 210, 211, 213, 226, 231, 234, 234, 251, 252, 255, 258, 282, 282, 283, 285, 288, 288, 288, 289, 296, 301, 342, 352, 373, 374, 396, 397, 463, 465, 568, 569, 576, 583, 595, 596, 600, 612, 614, 622]}, "(0, 0, ζ)": {"ζ = 0": [0, 0, 0, 33, 36, 63, 126, 129, 134, 140, 145, 146, 161, 168, 170, 170, 179, 181, 182, 182, 199, 201, 215, 216, 217, 217, 222, 222, 256, 258, 267, 268, 275, 275, 281, 281, 282, 283, 290, 290, 299, 300, 317, 320, 344, 345, 396, 397, 457, 458, 557, 557, 589, 589, 590, 591, 594, 597, 630, 630], "ζ = 1/4*": [13, 14, 24, 31, 33, 58, 126, 129, 135, 140, 145, 146, 162, 167, 169, 170, 180, 181, 182, 183, 199, 200, 215, 215, 217, 217, 222, 222, 256, 258, 267, 268, 275, 275, 281, 281, 282, 283, 290, 290, 299, 300, 318, 320, 344, 345, 396, 397, 457, 458, 557, 557, 589, 589, 590, 591, 595, 597, 630, 630], "ζ = 1/2": [23, 23, 25, 25, 44, 44, 128, 128, 138, 138, 145, 145, 164, 164, 169, 169, 180, 180, 183, 183, 200, 200, 215, 215, 217, 217, 222, 222, 257, 257, 268, 268, 275, 275, 281, 281, 282, 282, 290, 290, 300, 300, 319, 319, 344, 344, 397, 397, 457, 457, 557, 557, 589, 589, 591, 591, 596, 596, 630, 630]}}, "density_of_states": {"bin_width_cm-1": 40, "percent_of_modes": [1, 5, 7, 10, 12, 12, 10, 13, 5, 5, 0, 3, 0, 0, 10, 6]}, "mean_frequency_cm-1": 288, "mean_frequency_by_element_cm-1": {"Li": 254, "Al": 270, "P": 418, "S": 254}, "debye_temperature_of_the_mean_frequency_K": 553, "widest_gap_cm-1": 91, "branch_groups": [{"branches": 46, "range_cm-1": [0, 382], "kinetic_energy_percent": {"S": 64, "Li": 13, "Al": 13, "P": 10}}, {"branches": 2, "range_cm-1": [395, 401], "kinetic_energy_percent": {"S": 84, "P": 15}}, {"branches": 2, "range_cm-1": [457, 466], "kinetic_energy_percent": {"S": 72, "P": 24}}, {"branches": 2, "range_cm-1": [557, 569], "kinetic_energy_percent": {"P": 74, "S": 26}}, {"branches": 8, "range_cm-1": [576, 632], "kinetic_energy_percent": {"P": 62, "S": 36}}], "zero_point_energy_meV_per_atom": 53.6, "vibrational_free_energy_meV_per_atom": {"50 K": 53, "100 K": 51, "200 K": 40, "298 K": 20, "600 K": -80, "1000 K": -270}, "vibrational_entropy_J_per_K_mol_atoms": {"50 K": 1.7, "100 K": 6.2, "200 K": 15.8, "298 K": 23.4, "600 K": 39.2, "1000 K": 51.5}, "isochoric_heat_capacity_J_per_K_mol_atoms": {"50 K": 3.6, "100 K": 10.0, "200 K": 17.5, "298 K": 20.8, "600 K": 23.7, "1000 K": 24.5}, "isochoric_specific_heat_at_298_K_J_per_g_K": 0.72, "mean_on_site_force_constant_N_per_m": {"Li": 28, "Al": 133, "P": 394, "S": 162}, "rms_displacement_along_one_axis_at_298_K_Å": {"Li": 0.168, "Al": 0.105, "P": 0.096, "S": 0.11}, "rms_displacement_along_one_axis_at_0_K_Å": {"Li": 0.104, "Al": 0.055, "P": 0.047, "S": 0.055}, "rms_displacement_by_axis_at_298_K_Å": {"Li": {"a": 0.142, "b": 0.134, "c": 0.214}, "Al": {"a": 0.094, "b": 0.09, "c": 0.126}, "P": {"a": 0.084, "b": 0.084, "c": 0.115}, "S": {"a": 0.11, "b": 0.099, "c": 0.119}}}, "ground_state": {"method": "r²SCAN+rVV10", "program": "dft", "energy_above_hull_meV_per_atom": 7, "magnetic_order": "none"}, "notes_on_the_results": {"notes": ["For the interpolation, each force constant, apart from the dipoles' part, which is summed by Ewald's method, is shared among its pair's periodic images, with weights that fall as the seventh power of their distance, and the shares are then adjusted to meet Born and Huang's conditions of rotational invariance and zero stress. That leaves the modes at the superlattice's own wavevectors as they were calculated.", "The zone's boundary is listed only where a wave doubles the cell. The softest mode there has 66% of its kinetic energy on S and 22% on P, and moves the atoms mostly along b.", "The displacements are rough, since they rest on long waves that slide layers, chains or molecules past one another.", "The dispersion's lines are in the reciprocal axes of the conventional cell, and run from Γ up to the wave that doubles the primitive cell. A point with * is interpolated, which is least sure for the lowest branches, and can make a real mode imaginary, or an imaginary one real. At ζ = 0 the longitudinal modes have their shift for that direction.", "The remaining notes are on the crystal's structure and ground state.", "The crystal lies 7 meV per atom above another structure of this formula, one from our own calculations in space group C2."]}, "run_times": {"this_property": ["r²SCAN+rVV10 single point, 139 runs: from 8 s (20 atoms, 64 k-points) to 29 s (40 atoms, 32 k-points) on 16 vCPUs, summing to 45 min.", "r²SCAN DFPT permittivity and Born charges with their ground state (20 atoms, 24 k-points, further k-points of its own for the field's response): 20 s on 16 vCPUs (AMD EPYC).", "phonopy, phonon spectrum and thermal properties from given force constants (20 atoms): 5 s on 4 vCPUs (AMD EPYC).", "phonopy, phonon spectrum and thermal properties from given force constants (20 atoms): 29 s on 1 vCPU (Intel Xeon).", "phonopy, phonon density of states from given force constants (20 atoms): 7 s on 1 vCPU (Intel Xeon).", "phonopy, phonon dispersion from given force constants (20 atoms): 1 s on 1 vCPU (Intel Xeon).", "Together these used 12 vCPU-hours."]}}